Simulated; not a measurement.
{"formula": "PdPt9Sb2", "space_group": "P4/mmm", "property": "Mössbauer parameters", "of": {"nucleus": "121Sb"}, "method": {"name": "r²SCAN", "program": "dft", "known_error": "In our tests its isomer shifts missed 16 measured ones by 0.5 mm/s on average, and its quadrupole couplings missed 83 measured ones of various elements, three of them Sb's, by 10% in the median."}, "notes": ["The parameters are for atoms at rest. Velocities are for the γ ray of 37.13 keV. The coupling is eQVzz, for the ground level's tabulated quadrupole moment Q of −543 mb (Stone, IAEA, INDC(NDS)-0833, 2021).", "The isomer shift is against InSb, from the density at the nucleus by a straight line that is fitted to the measured shifts of 16 sites. In our tests that line put InSb itself at +0.47 mm/s, and not at zero. How well it ranks similar crystals hasn't been tested.", "Spin–orbit coupling is left out, which can move the gradients at and beside Pt and Sb. In our tests it moved some heavy elements' by next to nothing, and Bi's in Bi₂Se₃ by over half."], "caution": "Some of these results are doubtful; see the notes after them.", "values": {"sites": {"Sb": {"isomer_shift_mm_per_s": 0.62, "quadrupole_coupling_mm_per_s": 0.66, "Vzz_1e21_V_per_m2": -1.5, "asymmetry": 0, "Vzz_axis": "along c"}}}, "structure": {"cell": {"a": 3.981, "c": 12.223}, "sites": [["Pd", "1a", 0, 0, 0], ["Pt", "1c", 0.5, 0.5, 0], ["Pt", "2e", 0, 0.5, 0.5], ["Pt", "2h", 0.5, 0.5, 0.3384], ["Pt", "4i", 0, 0.5, 0.1621], ["Sb", "2g", 0, 0, 0.3166]], "relaxed_in": "r²SCAN", "starting_structure": "a calculated one from the Alexandria database"}, "ground_state": {"method": "r²SCAN", "program": "dft", "energy_above_hull_meV_per_atom": 59, "magnetic_order": "none"}, "notes_on_the_results": {"notes": ["At Sb, a coarser mesh of k-points changes the quadrupole coupling by 0.05 mm/s.", "By Löwdin's projections, Sb's valence shell holds 1.67 s and 3.08 p electrons, of which the p orbital along the axis of Vzz holds 1.04 electrons, and the two across it 1.02 each on average. These counts move charge from anions to cations, so they compare only between sites with like neighbours, and to about 0.03 electron. In our tests an imbalance of under 0.2 electron followed the gradient poorly. In a few test crystals an s electron was worth about −19 mm/s of shift, and a p electron +1."]}, "run_times": {"this_property": ["r²SCAN single point with electric field gradients (12 atoms, 972 k-points): 23 s on 16 vCPUs (Intel Xeon).", "r²SCAN single point with electric field gradients (12 atoms, 486 k-points): 53 s on 4 vCPUs (Intel Xeon).", "r²SCAN single point (12 atoms, 486 k-points): 59 s on 4 vCPUs (Intel Xeon).", "Together these used 14 vCPU-minutes."]}}